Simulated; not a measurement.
{"formula": "Ba4NiRe2O12", "space_group": "R-3m", "property": "relaxed structure and formation energy", "method": {"name": "r²SCAN+U (U = 2.4 eV on Ni)", "program": "dft", "known_error": "On oxides and halides with a U in our tests, it missed measured formation enthalpies by 0.03 eV per atom and volumes by 1% on average. Its competing phases and elements may have used any of our builds. Put on one zero, their energies agreed within 0.13 meV per atom in nine of ten, but about one magnetic run in fifty ended in another state."}, "notes": ["A learned potential took the relaxation's first steps, and DFT finished it. No distortion of lower symmetry was looked for, except any that an order of spins or orbitals brings, so the crystal may be unstable against one.", "The values with spin–orbit coupling rest on a further run, with no atom moved and the spins started along c. All the others leave it out.", "The hull is built from a list of measured and predicted phases of these elements, in the same method. Most of those were relaxed by a learned potential and then loosely by DFT, which in a few left the potential's cell as it was.", "The energies of the metals with a U, and of O₂, F₂ and Cl₂, each have a shift that is fitted to measured formation enthalpies.", "A label such as Ba1 counts that element's sites, in the structure's order.", "The formation energy is relative to bcc Ba, Ni's fitted energy, hcp Re and O₂'s fitted energy.", "In our tests on oxides of divalent Mn or Ni, the gap in r²SCAN with a U was mostly too narrow, by up to 1.8 eV.", "r²SCAN+U can choose the wrong magnetic order, or give one to a crystal that really has none."], "caution": "Some of these results are doubtful; see the notes after them.", "values": {"formation_energy_eV_per_atom": -2.561, "energy_above_hull_meV_per_atom": 0, "band_gap_eV": 2.46, "gap_is_direct": false, "least_direct_gap_eV": 2.47, "density_g_per_cm3": 7.48, "volume_Å3_per_atom": 13.7, "magnetic_order": "ferromagnetic", "kind_of_order_is_decided_in_this_method": false, "net_moment_μB_per_formula_unit": 2.0, "formation_energy_with_spin_orbit_eV_per_atom": -2.553, "band_gap_with_spin_orbit_eV": 2.42, "dimensions_of_bonding": 3, "is_polar": false, "nearest_neighbours_Å": {"Re–O": 1.82, "Ni–O": 2.11, "Ba–O": 2.81}, "neighbours": {"Ba1": "12 O (9 at 2.87 and 3 at 2.97 Å) [BaO₁₂ anticuboctahedron]", "Ba2": "12 O (3 at 2.81, 3 at 2.82 and 6 at 2.85 Å) [BaO₁₂ cuboctahedron]", "Ni": "6 O at 2.11 Å [NiO₆ octahedron]", "Re": "6 O (3 at 1.82 and 3 at 1.95 Å) [ReO₆ octahedron, angles 88 to 94°]", "O1": "1 Re at 1.82 Å and 4 Ba (1 at 2.81 and 3 at 2.87 Å)", "O2": "1 Re at 1.95 Å, 1 Ni at 2.11 Å (Re–O–Ni 178°) and 4 Ba (1 at 2.82, 2 at 2.85 and 1 at 2.97 Å)"}, "shortest_distances_of_other_pairs_Å": {"Ba–Ni": 3.49, "Ba–Re": 3.51, "Ba–Ba": 3.86}, "lowest_mixture_of_other_formulas": [{"formula": "Ba16Re6O37", "space_group": "C2/m", "share_of_atoms": 0.717, "formation_energy_eV_per_atom": -2.728, "structure_is_from": "the Materials Project"}, {"formula": "BaRe2O8", "space_group": "P31m", "share_of_atoms": 0.178, "formation_energy_eV_per_atom": -2.313, "structure_is_by_analogy": true}, {"formula": "NiO", "space_group": "Fm-3m", "share_of_atoms": 0.105, "formation_energy_eV_per_atom": -1.234, "structure_is_from": "the Materials Project"}], "energy_above_that_mixture_meV_per_atom": -64}, "structure": {"cell": {"a": 5.701, "c": 27.75}, "sites": [["Ba", "6c", 0, 0, 0.1305], ["Ba", "6c", 0, 0, 0.292], ["Ni", "3a", 0, 0, 0], ["Re", "6c", 0, 0, 0.4189], ["O", "18h", 0.1562, 0.8438, 0.454], ["O", "18h", 0.1577, 0.8423, 0.6231]], "relaxed_in": "r²SCAN+U (U = 2.4 eV on Ni)", "before_relaxation": {"source": "a calculated one from the Open Quantum Materials Database", "space_group": "R-3m", "cell": {"a": 5.701, "c": 27.609}, "sites": [["Ba", "6c", 0, 0, 0.1311], ["Ba", "6c", 0, 0, 0.2914], ["Ni", "3a", 0, 0, 0], ["Re", "6c", 0, 0, 0.419], ["O", "18h", 0.1582, 0.8418, 0.4549], ["O", "18h", 0.1591, 0.8409, 0.6235]]}}, "notes_on_the_results": {"notes": ["The lowest orders that were compared lie within 1 meV per magnetic atom of each other, so in this method the crystal would order only below about 10 K, if at all, unless other pairs of spins couple more strongly.", "Through its 12 O, Ba1 shares faces with 7 Ba, 1 Ni and 3 Re, and corners with 9 Ba and 3 Re. Through its 12 O, Ba2 shares faces with 7 Ba, 3 Ni and 4 Re, and corners with 9 Ba. Through its 6 O, Ni shares faces with 8 Ba, and corners with 6 Re. Through its 6 O, Re shares faces with 7 Ba, and corners with 3 Ba and 3 Ni.", "Another structure of this formula, one from the Materials Project in space group R3m, lies 18 meV per atom above the crystal.", "The relaxed crystal is itself among the listed phases, one from OQMD.", "The magnetic order is undecided, since the lowest states are too close to rank with confidence.", "Occupations of the d shells' natural orbitals, out of 1 for each spin, with U = 2.4 eV on Ni: Ni, majority 1.00 × 3, 0.99 × 2 and minority 0.99 × 3, 0.13 × 2.", "The band gap is indirect, from the zone-boundary point k = (0.5, 0, 0.5) to a point near k = (0, 0.52, 0.17). At their nearest, the two edges' k-points lie 0.15 Å⁻¹ apart. Both edges of the gap belong to the majority spin. The least direct gap within one spin lies at the zone-boundary point k = (0.5, 0, 0.5). Here k is in the reciprocal axes of the conventional cell."]}, "run_times": {"relaxation_and_ground_state": ["The learned potential PET-OMat, first guess at the structure, which DFT may not use (19 atoms): 9 s on 4 vCPUs (AMD EPYC).", "r²SCAN+U single point, 5 runs: from 8 s (19 atoms, 36 k-points, light settings) to 25 s (38 atoms, 16 k-points, spin-polarised, light settings) on 4 vCPUs (Intel Xeon), summing to 83 s.", "r²SCAN+U single point, 4 runs (spin-polarised): from 8 s (19 atoms, 196 k-points) to 25 s (38 atoms, 98 k-points) on 16 vCPUs, summing to 72 s.", "r²SCAN+U relaxation (19 atoms, 32 k-points, spin-polarised, 7 steps): 30 s on 16 vCPUs (Intel Xeon).", "r²SCAN+U single point with band energies, 3 runs (19 atoms, 196 k-points, spin-polarised): from 12 s (bands at 24 k-points) to 36 s (bands at 36 k-points) on 16 vCPUs, summing to 73 s.", "r²SCAN+U single point with band energies (19 atoms, 36 k-points, bands at 11 k-points, spin-polarised): 43 s on 4 vCPUs (Intel Xeon).", "r²SCAN+U+SOC single point with band energies (19 atoms, 36 k-points, bands at 11 k-points): 26 s on 16 vCPUs (Intel Xeon).", "Together these used 63 vCPU-minutes."]}}